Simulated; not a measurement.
{"formula": "Mg2HfTa3N6", "space_group": "C2/m", "property": "electric field gradients and quadrupole couplings", "method": {"name": "r²SCAN", "program": "dft", "known_error": "In our tests on 74 crystals, 83 quadrupole couplings of various elements lay typically 10% from the measured ones, and within 25% four times in five, though small ones can be far off."}, "notes": ["The gradients are for atoms at rest. Vzz is the tensor's principal value of largest size. A coupling is the size of eQVzz/h, for the isotope's tabulated quadrupole moment Q (Stone, IAEA, INDC(NDS)-0833, 2021). A site's number counts its element's sites in the structure's order.", "Spin–orbit coupling is left out, which can move the gradients at and beside Hf and Ta. In our tests it moved some heavy elements' by next to nothing, and Bi's in Bi₂Se₃ by over half."], "structure": {"cell": {"a": 5.312, "b": 9.213, "c": 5.467, "beta": 108.57}, "sites": [["Mg", "4g", 0, 0.3346, 0], ["Hf", "2a", 0, 0, 0], ["Ta", "2d", 0, 0.5, 0.5], ["Ta", "4h", 0, 0.1812, 0.5], ["N", "4i", 0.2486, 0, 0.7371], ["N", "8j", 0.2494, 0.1684, 0.2431]], "relaxed_in": "r²SCAN", "starting_structure": "a calculated one from the Alexandria database"}, "values": {"sites": {"Mg": {"Vzz_1e21_V_per_m2": -0.36, "asymmetry": 0.05, "isotope": "25Mg", "quadrupole_coupling_size_MHz": 1.75, "highest_NQR_line_MHz": 0.526}, "Hf": {"Vzz_1e21_V_per_m2": 7.68, "asymmetry": 0.36, "isotope": "177Hf", "quadrupole_coupling_size_MHz": 626, "highest_NQR_line_MHz": 132}, "Ta1": {"Vzz_1e21_V_per_m2": -6.47, "asymmetry": 0.69, "isotope": "181Ta", "quadrupole_coupling_size_MHz": 496, "highest_NQR_line_MHz": 101}, "Ta2": {"Vzz_1e21_V_per_m2": -7.55, "asymmetry": 0.17, "isotope": "181Ta", "quadrupole_coupling_size_MHz": 579, "highest_NQR_line_MHz": 124}, "N1": {"Vzz_1e21_V_per_m2": -1.19, "asymmetry": 0.47, "Vzz_axis": "along its bonds to Hf and Ta", "isotope": "14N", "quadrupole_coupling_size_MHz": 0.589, "highest_NQR_line_MHz": 0.511}, "N2": {"Vzz_1e21_V_per_m2": -1.6, "asymmetry": 0.17, "Vzz_axis": "along its bonds to Hf and Ta", "isotope": "14N", "quadrupole_coupling_size_MHz": 0.792, "highest_NQR_line_MHz": 0.629}}}, "ground_state": {"method": "r²SCAN", "program": "dft", "energy_above_hull_meV_per_atom": 110, "magnetic_order": "none"}, "notes_on_the_results": {"notes": ["By Löwdin's projections, N1's p orbital along the axis of Vzz holds 1.49 electrons, and the two across it 1.49 each on average; N2's p orbital along the axis of Vzz holds 1.49 electrons, and the two across it 1.47 each on average. These counts move charge from anions to cations, so they compare only between sites with like neighbours, and to about 0.03 electron. In our tests an imbalance of under 0.2 electron followed the gradient poorly.", "At Mg, Hf, Ta1 and Ta2, a coarser mesh of k-points may change the gradient by up to a quarter, or by 0.04 × 10²¹ V/m² where it is small."]}, "run_times": {"this_property": ["r²SCAN single point with electric field gradients, 2 runs (12 atoms): 15 s (800 k-points) and 34 s (1,470 k-points) on 16 vCPUs (Intel Xeon).", "r²SCAN single point (12 atoms, 800 k-points): 32 s on 16 vCPUs (Intel Xeon).", "Together these used 22 vCPU-minutes."]}}